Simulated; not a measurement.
{"material": "amorphous SiO₂/largely crystalline HfO₂ with an oxide layer of 75% Dy and 25% Ba", "family": "dipole layers between amorphous silica and largely crystalline hafnia", "design": {"dopant": "Dy", "codopant": "Ba", "share": 25}, "added_cations_1e14_per_cm2": {"Ba": 1.81, "Dy": 5.44}, "method": "Learned potentials made this structure. NEP89 quenched the two films, and PET-MAD relaxed them, and then, with every mass set to 25 u, melted the middle of the stack at 5000 K, held it at 3200 K for 4.5 ps, cooled it to 1400 K in 9 ps and then to 100 K, and relaxed it. r²SCAN in our DFT code at 500 eV (PAW, Γ point, dipole correction) then relaxed it for up to 12 steps, towards 0.12 eV/Å. Atoms tagged 0 stayed where the potentials put them, and those tagged 2 moved as one body. The undoped stacks' and crystalline oxides' values were calculated beforehand in our DFT code, with the same PAW files. A threshold shift is the vacuum step of a blank, which is the same stack with a layer of HfO₂, less this stack's. The learned potential is poor for open 4f shells, so it melted Y in place of Dy, and only the DFT relaxation tells the two apart. There Dy is trivalent, with its 4f electrons held in the core, so their levels are left out of the gap.", "check_against_measurements": "This method missed its check: for six elements, differences between mean shifts were 0.32 V off, where 0.25 was allowed and predicting no change gives 0.44. That supports a large change's direction, and not its size. The other quantities are unchecked. No measured shift was compared for Ba. Measured with Dy alone, in other stacks: about −0.25 V from a 1 nm cap, of which an unknown share reached the interface (Van Elshocht et al., Journal of Vacuum Science and Technology B 27, 209, 2009).", "limits": "There is no silicon channel, gate metal or fixed charge, and the layer was put at the interface by hand. The potentials have no explicit long-range electrostatics. PET-MAD's energies favour large dipoles more than r²SCAN's do, so it probably exaggerates differences between layers. The slab's free faces can set its gap. The melt's height is fixed by an assumed volume for each oxide, which the added thickness mostly repeats.", "note": "This is one small glass. Its step scatters from glass to glass by 0.6 to 1.2 V, depending on the layer, so only the mean of many is a prediction. A state's shares are as our DFT code divides it among the atoms, and another division would give other shares.", "caution": "Some of these results are doubtful; see the notes after them.", "zero_of_the_shifts": "The blank only adds HfO₂ to HfO₂, which should shift nothing, yet its vacuum step lies 0.26 ± 0.05 V from that of the stack with no layer, for an unknown cause. So the zero of these shifts is unsure by about that much, and those from the blank were mostly more negative than the measured ones.", "threshold_shift_of_all_cells_V": {"mean": -0.667, "standard_error": 0.075, "cells": 128, "mean_from_the_stack_with_no_layer": -0.402}, "r2SCAN": {"vacuum_step_hafnia_less_silica_eV": -0.436, "slab_gap_eV": 3.749, "highest_filled_state_shares": {"Si": 0.01, "O": 0.95, "Hf": 0.01, "Dy": 0.03, "Ba": 0.0}, "lowest_empty_state_shares": {"Si": 0.0, "O": 0.4, "Hf": 0.6, "Dy": 0.0, "Ba": 0.0}, "threshold_shift_V": -0.525, "largest_force_left_eV_per_angstrom": 0.9, "dopants": {"Ba": {"effective_coordination_number": 4.99, "oxygen_bond_angstrom": 2.717, "share_of_its_oxygens_on_Si": 0.8, "share_of_its_oxygens_on_Hf": 0.3}, "Dy": {"effective_coordination_number": 5.06, "oxygen_bond_angstrom": 2.247, "share_of_its_oxygens_on_Si": 0.68, "share_of_its_oxygens_on_Hf": 0.32}}, "Si_O_Si_bridges": 40, "oxygens_on_one_Si": 16, "O_O_bonds": 0}, "structure_from_the_learned_potentials": {"cell_angstrom": [10.5, 10.5, 29.0], "elements": "Si O Si O O Si Si O Si O O O O Si O Si O O O O Si O Si O O Si Si Si O O O O Si O O Si O O O Si O O O Si O Si O O O O O O O Si Si O O O O O O O Si Si Si O Si O O Si O O Hf Hf Hf Hf Hf O O O Hf Hf O Hf Hf O O O O O O Hf O O O O O O Hf Hf O Hf O O O O O O Hf O O O Hf O Hf O Hf Hf O O O O O Hf O Hf O O O O O Hf Hf O Hf Hf O O O O O O O O O O Dy O O Dy Ba O Ba O Dy O Dy O O Dy O Dy O", "tags": "1111001010010000000001011110000101010010101000101011001100011111111100112221222221112211211212121111121211121212221211212212121212211221211121221111111111111111111", "positions_angstrom": [[7.861, 5.095, 8.674], [3.021, 6.387, 14.21], [1.775, 0.243, 12.992], [8.716, 9.317, 16.62], [0.617, 8.298, 5.556], [5.634, 7.336, 8.236], [3.031, 4.926, 15.082], [6.863, 6.361, 8.686], [9.175, 8.25, 15.45], [8.092, 10.269, 7.632], [0.619, 5.64, 5.691], [4.968, 7.959, 9.524], [3.835, 1.949, 5.065], [0.667, 4.243, 6.521], [4.625, 6.351, 7.41], [8.202, 0.136, 6.037], [4.425, 3.103, 7.307], [7.179, 9.641, 5.226], [0.771, 4.534, 8.12], [8.822, 2.155, 8.266], [4.677, 1.736, 8.145], [7.67, 4.19, 9.971], [8.435, 2.931, 6.899], [2.549, 9.179, 9.722], [7.544, 3.295, 12.517], [4.224, 7.101, 13.231], [4.203, 1.069, 11.118], [1.352, 7.004, 6.152], [7.817, 1.752, 5.914], [5.42, 7.312, 5.064], [9.778, 3.491, 6.199], [10.462, 8.821, 9.941], [3.579, 0.453, 5.708], [9.38, 2.339, 10.921], [2.006, 3.444, 6.089], [3.888, 8.664, 10.543], [9.753, 10.49, 5.557], [1.272, 7.04, 7.785], [3.716, 7.514, 11.702], [5.799, 8.831, 5.63], [5.285, 1.936, 11.874], [2.869, 7.014, 5.603], [2.812, 0.954, 11.939], [7.788, 0.97, 8.68], [6.238, 1.427, 8.469], [0.658, 9.84, 6.053], [9.272, 6.027, 8.596], [2.009, 0.063, 5.499], [0.914, 5.987, 10.264], [0.725, 9.852, 7.662], [7.933, 0.166, 10.044], [0.448, 1.171, 12.592], [3.978, 0.544, 7.286], [3.627, 3.347, 5.911], [0.609, 4.966, 11.572], [0.878, 0.868, 9.941], [5.976, 8.555, 7.223], [4.214, 4.76, 5.312], [7.401, 4.099, 7.422], [4.381, 8.496, 14.004], [8.216, 6.95, 15.864], [3.945, 1.685, 9.599], [8.476, 3.646, 11.308], [0.445, 5.978, 8.74], [0.447, 1.94, 11.144], [4.075, 5.227, 16.377], [1.074, 9.833, 9.324], [9.483, 4.874, 11.576], [4.566, 9.791, 5.147], [4.319, 6.324, 5.807], [1.354, 9.192, 12.623], [5.433, 6.04, 13.376], [6.96, 4.487, 22.404], [9.548, 2.734, 23.503], [4.297, 9.736, 23.496], [2.854, 4.769, 18.008], [9.55, 9.734, 23.5], [8.401, 0.987, 23.928], [5.551, 6.235, 21.92], [2.829, 6.236, 22.115], [1.714, 4.487, 22.407], [5.597, 6.0, 19.616], [4.538, 4.132, 19.024], [0.559, 2.84, 19.757], [9.547, 6.233, 23.502], [5.591, 4.49, 23.879], [8.132, 1.521, 16.163], [1.629, 4.559, 20.297], [0.341, 7.989, 23.869], [3.796, 9.433, 19.068], [6.388, 3.906, 15.241], [1.714, 7.987, 22.399], [6.023, 8.159, 16.494], [8.399, 4.487, 23.931], [1.559, 0.985, 20.3], [0.34, 4.482, 23.877], [6.622, 6.117, 17.974], [1.412, 9.931, 18.192], [2.48, 8.062, 18.363], [2.965, 0.9, 18.442], [4.376, 1.26, 19.808], [6.963, 7.982, 22.401], [3.762, 6.554, 18.94], [2.827, 2.739, 22.119], [0.173, 7.664, 15.678], [6.885, 0.958, 20.348], [6.761, 4.469, 20.346], [0.302, 2.729, 21.921], [5.816, 2.731, 19.777], [8.081, 6.233, 22.109], [6.425, 7.972, 19.991], [5.548, 2.745, 21.919], [6.964, 0.987, 22.401], [2.826, 9.738, 22.107], [0.154, 9.938, 19.76], [5.59, 0.988, 23.868], [8.244, 0.661, 17.936], [5.576, 9.928, 19.816], [8.401, 7.98, 23.928], [9.163, 6.884, 18.684], [8.076, 2.738, 22.114], [3.15, 7.99, 23.926], [9.818, 1.346, 19.043], [4.297, 2.738, 23.505], [1.164, 8.043, 20.14], [1.711, 0.986, 22.401], [8.862, 9.453, 19.15], [3.15, 0.985, 23.926], [1.368, 6.218, 18.152], [0.299, 9.738, 21.915], [5.591, 7.987, 23.872], [7.606, 8.033, 17.92], [6.228, 2.17, 16.144], [3.15, 4.49, 23.936], [4.299, 6.237, 23.505], [0.086, 6.089, 19.728], [5.55, 9.732, 21.912], [9.865, 4.27, 19.093], [8.239, 7.974, 11.34], [2.041, 2.79, 18.311], [0.306, 6.232, 21.922], [9.074, 8.769, 13.926], [0.341, 0.982, 23.875], [8.073, 9.734, 22.119], [3.546, 3.807, 14.094], [1.771, 4.607, 16.05], [1.936, 8.388, 14.736], [0.858, 5.956, 12.785], [6.84, 2.289, 18.141], [8.366, 8.571, 9.476], [7.57, 0.359, 12.766], [1.182, 3.44, 11.271], [9.788, 5.018, 16.525], [3.057, 8.472, 16.553], [5.486, 3.702, 13.176], [4.699, 9.988, 11.022], [6.078, 6.158, 15.743], [4.312, 1.186, 17.005], [6.556, 10.006, 18.087], [4.789, 9.748, 15.78], [5.879, 0.875, 14.721], [10.171, 7.82, 12.19], [2.269, 0.091, 14.508]]}, "structure_after_r2SCAN": {"cell_angstrom": [10.5, 10.5, 29.0], "elements": "Si O Si O O Si Si O Si O O O O Si O Si O O O O Si O Si O O Si Si Si O O O O Si O O Si O O O Si O O O Si O Si O O O O O O O Si Si O O O O O O O Si Si Si O Si O O Si O O Hf Hf Hf Hf Hf O O O Hf Hf O Hf Hf O O O O O O Hf O O O O O O Hf Hf O Hf O O O O O O Hf O O O Hf O Hf O Hf Hf O O O O O Hf O Hf O O O O O Hf Hf O Hf Hf O O O O O O O O O O Dy O O Dy Ba O Ba O Dy O Dy O O Dy O Dy O", "tags": "1111001010010000000001011110000101010010101000101011001100011111111100112221222221112211211212121111121211121212221211212212121212211221211121221111111111111111111", "positions_angstrom": [[7.864, 5.106, 8.665], [3.039, 6.71, 14.075], [1.87, 0.434, 12.958], [9.077, 9.708, 16.315], [0.617, 8.298, 5.556], [5.634, 7.336, 8.236], [3.115, 5.434, 15.187], [6.863, 6.361, 8.686], [9.144, 8.628, 15.115], [8.092, 10.269, 7.632], [0.619, 5.64, 5.691], [4.987, 8.02, 9.514], [3.835, 1.949, 5.065], [0.667, 4.243, 6.521], [4.625, 6.351, 7.41], [8.202, 0.136, 6.037], [4.425, 3.103, 7.307], [7.179, 9.641, 5.226], [0.771, 4.534, 8.12], [8.822, 2.155, 8.266], [4.677, 1.736, 8.145], [7.646, 4.184, 9.947], [8.435, 2.931, 6.899], [2.643, 9.4, 9.634], [7.604, 3.539, 12.538], [4.285, 7.357, 13.136], [4.268, 1.258, 11.048], [1.352, 7.004, 6.152], [7.817, 1.752, 5.914], [5.42, 7.312, 5.064], [9.778, 3.491, 6.199], [10.591, 8.9, 10.057], [3.579, 0.453, 5.708], [9.368, 2.41, 10.972], [2.006, 3.444, 6.089], [3.971, 8.904, 10.451], [9.753, 10.49, 5.557], [1.272, 7.04, 7.785], [3.701, 7.91, 11.71], [5.799, 8.831, 5.63], [5.242, 2.214, 11.858], [2.869, 7.014, 5.603], [2.86, 1.024, 11.806], [7.788, 0.97, 8.68], [6.238, 1.427, 8.469], [0.658, 9.84, 6.053], [9.288, 6.016, 8.598], [2.009, 0.063, 5.499], [1.057, 6.02, 10.217], [0.725, 9.852, 7.662], [7.96, 0.199, 10.06], [0.541, 1.342, 12.595], [3.978, 0.544, 7.286], [3.627, 3.347, 5.911], [0.673, 5.03, 11.506], [0.859, 0.97, 9.912], [5.976, 8.555, 7.223], [4.214, 4.76, 5.312], [7.401, 4.099, 7.422], [4.624, 8.617, 14.1], [8.223, 7.378, 15.665], [3.927, 1.835, 9.559], [8.507, 3.778, 11.28], [0.468, 5.977, 8.744], [0.457, 2.038, 11.116], [4.15, 6.081, 16.377], [1.099, 9.93, 9.322], [9.56, 4.959, 11.359], [4.566, 9.791, 5.147], [4.319, 6.324, 5.807], [1.41, 9.384, 12.765], [5.439, 6.27, 13.123], [7.169, 5.576, 22.348], [9.757, 3.823, 23.447], [4.506, 10.825, 23.44], [2.958, 5.801, 18.066], [9.759, 10.822, 23.444], [8.61, 2.076, 23.872], [5.76, 7.324, 21.864], [3.038, 7.325, 22.059], [1.923, 5.576, 22.351], [5.76, 7.121, 19.608], [4.658, 5.225, 19.085], [0.846, 3.884, 19.744], [9.756, 7.321, 23.446], [5.8, 5.578, 23.823], [8.293, 2.331, 16.436], [1.849, 5.646, 20.222], [0.55, 9.078, 23.813], [4.01, 10.43, 19.056], [6.523, 4.662, 15.28], [1.923, 9.076, 22.343], [6.301, 9.288, 16.166], [8.608, 5.576, 23.875], [1.814, 2.019, 20.263], [0.549, 5.571, 23.821], [6.564, 7.301, 17.871], [1.642, 10.974, 18.139], [2.662, 9.07, 18.374], [3.184, 1.875, 18.412], [4.604, 2.275, 19.764], [7.172, 9.07, 22.345], [3.902, 7.59, 18.965], [3.036, 3.828, 22.063], [0.097, 7.889, 14.863], [7.163, 2.027, 20.21], [6.95, 5.575, 20.291], [0.511, 3.818, 21.865], [5.891, 3.872, 19.773], [8.29, 7.322, 22.053], [6.63, 9.039, 20.057], [5.757, 3.834, 21.864], [7.173, 2.076, 22.345], [3.036, 10.826, 22.052], [0.387, 10.993, 19.696], [5.799, 2.077, 23.812], [8.266, 1.906, 18.365], [5.778, 10.932, 19.764], [8.61, 9.068, 23.872], [9.21, 7.857, 18.664], [8.285, 3.827, 22.058], [3.359, 9.079, 23.87], [10.028, 2.444, 19.188], [4.506, 3.827, 23.449], [1.317, 9.096, 20.087], [1.92, 2.075, 22.345], [9.132, 10.539, 18.953], [3.359, 2.074, 23.871], [1.501, 7.316, 18.054], [0.508, 10.827, 21.859], [5.8, 9.076, 23.816], [7.79, 9.068, 17.7], [6.379, 2.967, 16.175], [3.359, 5.579, 23.88], [4.508, 7.326, 23.449], [0.199, 7.148, 19.594], [5.759, 10.821, 21.856], [10.142, 5.267, 18.967], [8.468, 7.725, 11.323], [2.331, 3.777, 18.339], [0.515, 7.321, 21.866], [8.804, 9.158, 13.635], [0.55, 2.07, 23.819], [8.282, 10.823, 22.063], [3.714, 4.144, 14.48], [1.843, 5.354, 16.164], [2.116, 8.652, 14.795], [0.884, 5.925, 12.781], [6.921, 3.515, 18.15], [8.526, 8.588, 9.576], [7.519, 0.779, 12.646], [1.222, 3.501, 11.173], [9.727, 5.432, 16.341], [3.208, 9.252, 16.525], [5.552, 3.989, 13.281], [4.86, 10.203, 10.886], [6.026, 7.167, 15.624], [4.512, 1.944, 16.935], [6.781, 10.959, 18.055], [4.729, 10.634, 15.462], [5.955, 1.853, 14.587], [10.263, 7.894, 12.402], [2.642, 0.377, 14.382]]}, "notes_on_the_results": {"known_limit": "Where our DFT code holds a lanthanide's 4f shell in the core, it uses pslibrary's PAW files with an added f projector. That projector was set by agreement with VASP, so a repeat in VASP isn't wholly independent. "}, "run_times": ["melt and quench of 2 cells with the learned potential PET-MAD, 64 runs (163 atoms): 2,041 to 4,757 s each on 4 vCPUs (AMD EPYC, Intel Xeon).", "r²SCAN relaxation in our DFT code, 128 runs (163 atoms): 119 to 1,450 s each on 16 vCPUs (AMD EPYC, Intel Xeon).", "HSE06 single point in our DFT code, 4 runs (163 atoms): 458 to 1,595 s each on 16 vCPUs (AMD EPYC, Intel Xeon)."]}